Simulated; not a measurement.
{"formula": "RbPbAuS2", "space_group": "Cmme", "property": "refractive index and optical absorption", "method": {"name": "r²SCAN+rVV10 by independent particles, moved to HSE06's gap, without excitons, local fields, phonons or spin–orbit coupling", "program": "dft", "known_error": "In our tests on 54 crystals with direct gaps over 1.2 eV, it missed the refractive index measured below the gap by 3% on average, while Abbe numbers were about a quarter too high, and absorption near the edge was often only half the measured."}, "notes": ["If p, d or f levels of Pb and Au form a band edge, spin–orbit coupling mixes them, which can brighten a weak or forbidden transition, though not one that parity forbids, and can shrink the spread between polarisations.", "The onsets share the error of HSE06's gap. In our tests on 56 compounds of Tl, Pb or Bi, HSE06 without spin–orbit coupling missed the measured gap by 0.5 eV on average, and was usually too wide.", "Coordinates of k are in the reciprocal axes of the conventional cell.", "The remaining notes are on the crystal's structure and ground state.", "Without spin–orbit coupling, the gap in r²SCAN+rVV10 of a compound of Pb, Bi or Po can be far wider than the real one, as it is in PbTe and Bi₂Te₃.", "With spin–orbit coupling a gap in r²SCAN+rVV10 is usually too narrow, so it needn't be nearer the real one than the gap without."], "caution": "Some of these results are doubtful; see the notes after them.", "values": {"refractive_index_at_long_wavelengths": 2.53, "electronic_permittivity": 6.4, "refractive_index_at_589_nm": 2.79, "refractive_index_at_589_nm_by_polarisation": {"along a": 2.88, "along b": 2.76, "along c": 2.72}, "birefringence_at_long_wavelengths": 0.036, "birefringence_at_589_nm": 0.16, "abbe_number": null, "onset_of_direct_absorption_at_1_per_μm_eV": 1.43, "onset_above_band_gap_eV": 0.59, "onset_of_direct_absorption_at_10_per_μm_eV": 2.89, "direct_absorption_at_589_nm_per_μm": 0.64, "efficiency_of_an_ideal_solar_cell_0.5_μm_thick_by_direct_absorption_percent": 10.9}, "structure": {"cell": {"a": 7.209, "b": 14.897, "c": 5.559}, "sites": [["Rb", "4g", 0, 0.25, 0.2598], ["Pb", "4a", 0.25, 0, 0], ["Au", "4d", 0, 0, 0.5], ["S", "8m", 0, 0.1236, 0.7545]], "relaxed_in": "r²SCAN+rVV10", "starting_structure": "a calculated one from the Alexandria database"}, "ground_state": {"method": "r²SCAN+rVV10", "program": "dft", "energy_above_hull_meV_per_atom": 104, "magnetic_order": "none"}, "notes_on_the_results": {"notes": ["Every transition is moved up by 0.35 eV, which makes the least direct gap 1.30 eV, as in HSE06. The band gap in HSE06 is 0.84 eV, and without phonons nothing is absorbed between the two.", "The transition across r²SCAN+rVV10's least direct gap, at the zone-boundary point k = (0, 1, 0), is weak: its Kane energy 2|p|²/m is 0.02 eV, as a mean over polarisations (0.00 along a, 0.05 along b and 0.00 along c). The first transition at that point whose mean Kane energy is 1 eV or more lies 1.13 eV higher.", "Some polarisation reaches 1 per μm at 1.35 eV, but from 2.01 to 2.36 eV none does, and only at 2.48 eV do they all. By axis, it is first reached at 2.36 eV along a, 2.42 eV along b and 1.35 eV along c. In between, the strongest absorption falls back to 0.70 per μm, at 2.20 eV.", "Up to 8 eV, the mean ε₂, smoothed by 0.1 eV, has peaks of 0.32 at 1.5 eV, 9.2 at 4.1 eV and 8.5 at 5.2 eV.", "Light of 589 nm lies above the direct gap, so the index there is the real part of a complex one, which we haven't tested and which can change fast with the wavelength. The mean index rises by 0.3348 from 656 to 486 nm, for an Abbe number of 5.3, which doesn't count, since the crystal absorbs at or near those wavelengths.", "Sunlight (AM1.5G) offers 52.5 mA/cm² above the band gap of 0.84 eV, of which a film 500 nm thick on a mirror, with no reflection at its front, absorbs 22.2 by direct transitions. With only the radiative loss of a perfect absorber with that gap, a film's efficiency would be 10.9%. With so indirect a gap a real film also absorbs with a phonon's help, as silicon does, and could be far more efficient.", "Spin–orbit coupling, which is left out, narrows the least direct gap by 0.31 eV, and may move the onsets by as much. The absorption at 589 nm could then be much stronger. A solar cell's efficiency could be far from this one.", "A weaker band lies below the main absorption, and the onset at 1 per μm may be either's."]}, "run_times": {"this_property": ["HSE06 single point with band energies (10 atoms, 48 k-points, bands at 3 k-points): 22 s on 16 vCPUs (Intel Xeon).", "r²SCAN+rVV10 single point with independent-particle optics (10 atoms, 120 k-points, 60-point k-mesh for the optics, 107 bands, k·p interpolation between the k-points): 76 s on 4 vCPUs (Intel Xeon).", "r²SCAN+rVV10 single point with independent-particle optics (10 atoms, 120 k-points, 1 k-point for the optics, 17 empty bands): 42 s on 4 vCPUs (Intel Xeon).", "Together these used 14 vCPU-minutes."]}}